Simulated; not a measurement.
{"formula": "Li2SnF6", "space_group": "P4_2/mnm", "property": "relaxed structure and formation energy", "method": {"name": "r²SCAN", "program": "dft", "known_error": "On oxides and halides in our tests, it missed measured formation enthalpies by 0.07 eV per atom and volumes by 1% on average. Its competing phases and elements may have used any of our builds. Put on one zero, their energies agreed within 0.13 meV per atom in nine of ten, but about one magnetic run in fifty ended in another state."}, "notes": ["A learned potential took the relaxation's first steps, and DFT finished it. No distortion of lower symmetry was looked for, except any that an order of spins or orbitals brings, so the crystal may be unstable against one.", "The values with spin–orbit coupling rest on a further run, with no atom moved. All the others leave it out.", "The hull is built from a list of measured and predicted phases of these elements, in the same method. Most of those were relaxed by a learned potential and then loosely by DFT, which in a few left the potential's cell as it was.", "A label such as F1 counts that element's sites, in the structure's order.", "The formation energy is relative to bcc Li, grey Sn and F₂ molecules.", "The gap of a halide in r²SCAN is typically 25 to 35% too narrow, by our tests."], "values": {"formation_energy_eV_per_atom": -2.981, "energy_above_hull_meV_per_atom": 10, "cohesive_energy_eV_per_atom": 4.28, "band_gap_eV": 6.22, "gap_is_direct": true, "least_direct_gap_eV": 6.22, "density_g_per_cm3": 4.07, "volume_Å3_per_atom": 11.18, "magnetic_order": "none", "formation_energy_with_spin_orbit_eV_per_atom": -2.978, "band_gap_with_spin_orbit_eV": 6.22, "least_direct_gap_with_spin_orbit_eV": 6.22, "dimensions_of_bonding": 3, "is_polar": false, "nearest_neighbours_Å": {"Sn–F": 1.97, "Li–F": 1.99}, "neighbours": {"Li": "6 F (2 at 1.99, 2 at 2.01 and 2 at 2.09 Å) [LiF₆ octahedron, angles 78 to 99°]", "Sn": "6 F (4 at 1.97 and 2 at 1.98 Å) [SnF₆ octahedron, angles 83 to 97°]", "F1": "1 Sn at 1.98 Å and 2 Li at 1.99 Å", "F2": "1 Sn at 1.97 Å and 2 Li at 2.01 and 2.09 Å"}, "shortest_distances_of_other_pairs_Å": {"Li–Li": 2.95, "Li–Sn": 3.09}, "lowest_mixture_of_other_formulas": [{"formula": "LiSnF5", "space_group": "C2/c", "share_of_atoms": 0.778, "formation_energy_eV_per_atom": -2.851, "structure_is_from": "Alexandria"}, {"formula": "LiF", "space_group": "Fm-3m", "share_of_atoms": 0.222, "formation_energy_eV_per_atom": -3.171, "structure_is_from": "the Materials Project"}], "energy_above_that_mixture_meV_per_atom": -58}, "structure": {"cell": {"a": 4.695, "c": 9.132}, "sites": [["Li", "4e", 0, 0, 0.3387], ["Sn", "2a", 0, 0, 0], ["F", "4f", 0.2982, 0.2982, 0], ["F", "8j", 0.3021, 0.3021, 0.3387]], "relaxed_in": "r²SCAN", "before_relaxation": {"source": "a calculated one from the Materials Cloud three-dimensional crystals database, as copied in the data set Massive Atomic Diversity", "space_group": "P4_2/mnm", "cell": {"a": 4.721, "c": 9.204}, "sites": [["Li", "4e", 0, 0, 0.3387], ["Sn", "2a", 0, 0, 0], ["F", "4f", 0.2983, 0.2983, 0], ["F", "8j", 0.3028, 0.3028, 0.3389]]}}, "notes_on_the_results": {"notes": ["Through its 6 F, Li shares edges with 1 Li and 1 Sn, and corners with 4 Li (Li–F–Li 129°) and 4 Sn. Through its 6 F, Sn shares edges with 2 Li, and corners with 8 Li.", "The crystal lies 10 meV per atom above another structure of this formula, one from the Materials Project in space group P-31m. That structure has a formation energy of −2.991 eV per atom and 10.6 Å³ per atom, and is listed with 9 atoms in its primitive cell. On its own mesh of k-points, that structure's gap is 6.3 eV in r²SCAN.", "The relaxed crystal is itself among the listed phases, one built by analogy with a form of Li₂GeF₆.", "No moments survive from a start with parallel spins.", "The band gap is direct, at Γ."]}, "run_times": {"relaxation_and_ground_state": ["r²SCAN single point, 3 runs (18 atoms): from 9 s (36 k-points) to 14 s (75 k-points, spin-polarised) on 4 vCPUs (AMD EPYC), summing to 36 s.", "r²SCAN relaxation (18 atoms, 75 k-points, 5 steps): 14 s on 4 vCPUs (AMD EPYC).", "r²SCAN single point with band energies (18 atoms, 75 k-points, bands at 58 k-points): 8 s on 16 vCPUs (AMD EPYC).", "r²SCAN single point with band energies (18 atoms, 75 k-points, bands at 3 k-points): 8 s on 4 vCPUs (AMD EPYC).", "r²SCAN+SOC single point with band energies (18 atoms, 36 k-points, bands at 9 k-points): 8 s on 16 vCPUs (AMD EPYC).", "Together these used 8.1 vCPU-minutes."]}}